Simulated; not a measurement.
{"property": "local vibrational modes of a defect", "host": "bulk 2H-MoS₂", "formula": "MoS2", "defect": "C on a site of S paired with Re on a site of Mo", "symbol": "C_S–Re_Mo", "charge": "0", "space_group_of_the_host": "P6_3/mmc", "series": ["Local modes of C on a site of S paired with another defect, in bulk 2H-MoS₂", "Local modes of C_S–Re_Mo in bulk 2H-MoS₂, by charge", "Local modes of C_S–Re_Mo(0) across hosts"], "method": "Every value is calculated by DFT, and not measured, in the plane-wave PAW program VASP 6.6.1, and is in the meta-GGA r²SCAN unless it's under another method's name. The cell has 72 sites, on the measured lattice (Physical Review B 65, 0921051, 2002), with one mean-value k-point, a cutoff of 500 eV and the PAW files C_GW_new, Mo_sv_GW, Re_pv and S_GW. Each run began with a rough one in PBEsol. The form and spin that it starts from were the lowest at this charge in HSE06, in a search of many sites, shapes and spins in our DFT code, on an earlier build, in which this charge is stable for some Fermi levels. That leaves out states whose carrier spreads into the host's bands. Such a search misses a lower form in about 4% of cases. r²SCAN relaxed that start, and moved the light atom (C#1) by ±0.02 Å along three axes. The other force constants began as the perfect supercell's in r²SCAN, with guessed springs for new bonds. Those that a local mode needs were then calculated, by further moves along it, until at least 95% of it lay along calculated moves. That analysis is by our own code. To compare methods, the screened hybrid HSE06 and the GGAs PBEsol and RPBE were each set to relax the defect in that cell, and to move it there along the highest of those modes, up to three (only the highest of a degenerate set), allowing for a small change in their shape. All keep that one lattice. Each method's own would change its values. There is no dispersion term, spin–orbit coupling, temperature or zero-point expansion of the lattice.", "lab_check": "For modes of heavier atoms, r²SCAN passed a check against 45 measured lines in semiconductors, with none in an oxide. It found no mode for one. Its harmonic values of the rest were 2.0% off on average and 9% at worst, and its changes between defects in one host were 8% off, with the right sign in 269 of the 270 that were over 3%. HSE06 was about 2% off, and PBEsol and RPBE 3 to 4% too low. Over both H and heavier atoms, 45 isotope shifts were 4.6% off. Most of the measured lines were read in abstracts, reviews and tables, and no mode in a gap of the host's bands was among them.", "known_error": "In 95 defects in oxides, nitrides and other crystals with wide gaps, a cell of about twice this size changed local modes by 0.5% on average and 2.6% at most, but for one that relaxed otherwise. A 2×2×2 k-mesh changed those of about 120 defects by 0.2% on average and 3% at most. Harder PAW files at 950 eV changed 115 defects' modes by 0.5% on average and 7% at most. Moving every atom changed three defects' by at most 0.2%. A mode near a band's edge can count as local in one cell and not in another, and one can be missed if it's weakly localised, above all in a gap, or if it lies mostly on a displaced neighbour. Under 1,000 cm⁻¹ HSE06's values, which come from its forces, are now and then rough. ", "definitions": "A local mode here lies outside the perfect crystal's phonon bands (over 1% above their top, or in a gap and 2.5% clear of them), and has at least 30% of its kinetic energy on the light atoms and their neighbours. The defect's other atoms may have modes of their own, which are given apart, and only where they were calculated and lie over 2% above the bands. The point group is that of the atoms within about 3 Å of the defect, to 0.05 Å. Modes that it makes degenerate are given as one, at their mean, since the cell's shape and its k-points can split them, and can lower the point group too. Wavenumbers are harmonic unless they're called anharmonic, and are for each element's commonest isotope. Whether a mode shows in infrared absorption or Raman scattering isn't calculated. A light atom's force constants and own wavenumbers are with every other atom held, along its three principal axes, and aren't lines of a spectrum. Its quartiles are those of the wavenumbers among which its kinetic energy along that axis is shared once all atoms move. Inside the host's bands these are rough, since they rest mostly on the perfect crystal's force constants, and are no sharp lines. A small v is a vacancy.", "structure_in_r²SCAN": {"shape": "One C lies 0.55 Å from a 3-fold site of S, with 1 Re at 2.03 Å and 2 Mo at 2.05 Å. One Re lies on a 6-fold site of Mo, with 1 C at 2.03 Å, 5 S at 2.39 Å and 2 Mo at 3.05 Å. Those two atoms are 2.03 Å apart.", "point_group": "Cs", "atoms_Å": {"C#1": "0.000 0.000 0.000", "Re#2": "-0.001 -1.746 1.026", "Mo#3": "1.538 0.888 1.023", "Mo#4": "-1.540 0.888 1.024"}, "largest_force_left_eV/Å": 0.006}, "electrons_in_r²SCAN": {"net_spin_μB": 1, "moments_in_the_atoms'_spheres_μB": {"C#1": 0.32}, "least_gap_within_one_spin_at_the_k_point_eV": 1.03, "energies_of_other_net_spins_above_it_unrelaxed_eV": {"3 μB": 1.45}}, "top_of_the_host's_phonon_bands_in_r²SCAN": "476 cm⁻¹, from the force constants of a perfect cell of 120 sites. Those lack the long-range field of the longest longitudinal optical waves, which may lie higher, or in a gap. Without that field a gap among the optical bands can also close, and a mode in it then isn't listed.", "local_modes": [{"r²SCAN_wavenumber_cm⁻¹": 601, "degeneracy": 1, "lies": "26% above the host's phonon bands", "shares_of_its_kinetic_energy": {"C#1": 0.94}, "moves_for_a_longest_of_1": {"C#1": "0.16 0.78 -0.60"}, "changes_of_bonds_with_those_moves": {"C#1–Re#2": 1.01, "C#1–Mo#3": -0.15, "C#1–Mo#4": 0.1}, "direction_of_C#1's_move": "53° from the c axis", "isotopes_in_r²SCAN": [{"change": "¹³C in place of ¹²C at C#1", "wavenumber_cm⁻¹": 579, "shift_cm⁻¹": -22.0}], "by_method_cm⁻¹": {"r²SCAN": 601, "HSE06": 606, "PBEsol": 602, "RPBE": 593}, "methods'_range_as_%_of_their_mean": 2.3}, {"r²SCAN_wavenumber_cm⁻¹": 600, "degeneracy": 1, "lies": "26% above the host's phonon bands", "shares_of_its_kinetic_energy": {"C#1": 0.94, "Mo#3": 0.03}, "moves_for_a_longest_of_1": {"C#1": "-0.99 0.09 -0.14", "Mo#3": "0.05 0.01 0.02"}, "changes_of_bonds_with_those_moves": {"C#1–Re#2": 0.15, "C#1–Mo#3": 0.83, "C#1–Mo#4": -0.75}, "direction_of_C#1's_move": "82° from the c axis", "isotopes_in_r²SCAN": [{"change": "¹³C in place of ¹²C at C#1", "wavenumber_cm⁻¹": 578, "shift_cm⁻¹": -22.0}], "by_method_cm⁻¹": {"r²SCAN": 600, "HSE06": 602, "PBEsol": 597, "RPBE": 589}, "methods'_range_as_%_of_their_mean": 2.1}, {"r²SCAN_wavenumber_cm⁻¹": 588, "degeneracy": 1, "lies": "24% above the host's phonon bands", "shares_of_its_kinetic_energy": {"C#1": 0.9, "Mo#4": 0.03, "Mo#3": 0.03}, "moves_for_a_longest_of_1": {"C#1": "0.06 -0.64 -0.77", "Mo#3": "0.03 0.04 0.03", "Mo#4": "-0.03 0.04 0.03"}, "changes_of_bonds_with_those_moves": {"C#1–Re#2": -0.16, "C#1–Mo#3": 0.67, "C#1–Mo#4": 0.77}, "direction_of_C#1's_move": "40° from the c axis", "isotopes_in_r²SCAN": [{"change": "¹³C in place of ¹²C at C#1", "wavenumber_cm⁻¹": 567, "shift_cm⁻¹": -20.8}], "by_method_cm⁻¹": {"r²SCAN": 588, "HSE06": 593, "PBEsol": 581, "RPBE": 576}, "methods'_range_as_%_of_their_mean": 2.9}], "light_atoms_in_r²SCAN": [{"atom": "C#1", "neighbours_Å": {"Re#2": 2.025, "Mo#3": 2.05, "Mo#4": 2.051}, "principal_axes": [{"axis": "-0.11 -0.90 0.43", "force_constant_eV/Å²": 15.2, "own_wavenumber_cm⁻¹": 587, "quartiles_cm⁻¹": [600, 600, 600]}, {"axis": "-0.99 0.08 -0.08", "force_constant_eV/Å²": 15.0, "own_wavenumber_cm⁻¹": 583, "quartiles_cm⁻¹": [600, 600, 600]}, {"axis": "-0.03 0.43 0.90", "force_constant_eV/Å²": 14.0, "own_wavenumber_cm⁻¹": 564, "quartiles_cm⁻¹": [590, 590, 590]}]}], "bonds_by_method_Å": {"C#1–Re#2": {"r²SCAN": 2.025, "HSE06": 2.025, "PBEsol": 2.013, "RPBE": 2.027}}, "host_crystal": {"primitive_cell_Å": ["3.1690 0.0000 0.0000", "-1.5845 2.7444 0.0000", "0.0000 0.0000 12.3240"], "supercell_matrices": {"72 sites": [[2, 4, 0], [2, -2, 0], [-1, 0, -1]]}}, "run_times": ["r²SCAN relaxation, force constants and local modes, in VASP, in the small cell (72 atoms): 3,846 s on 16 vCPUs (Intel Xeon).", "HSE06 relaxation and displacements, in VASP, in the small cell (72 atoms): 14,006 s on 32 vCPUs (Intel Xeon).", "PBEsol relaxation and displacements, in VASP, in the small cell (72 atoms): 1,426 s on 16 vCPUs (Intel Xeon).", "RPBE relaxation and displacements, in VASP, in the small cell (72 atoms): 2,080 s on 16 vCPUs (AMD EPYC).", "r²SCAN single point at another spin, in VASP, in the small cell (72 atoms): 467 s on 16 vCPUs (AMD EPYC)."]}